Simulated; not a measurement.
{"formula": "ZnAlPS", "space_group": "R3m", "property": "vacancy", "of": {"defect": "P vacancy", "charge": 0}, "method": {"name": "r²SCAN supercell, relaxed in a fixed cell", "program": "dft", "known_error": "In 25 pure metals the vacancy's energy was 0.3 eV from the measured one on average and up to 1.1 eV off, and five vacancies other than O's in compounds with a gap were 0.2 to 1.1 eV too low; no alloy or metallic compound was checked, and of magnetic compounds only two oxides, whose O vacancies were 0.3 and 0.9 eV too high."}, "notes": ["It is in a supercell of 64 atoms that repeats every 10.9 Å.", "In the compound the chemical potential of P is at most its element's, and wherever it is lower, the vacancy costs less by as much.", "Only the neutral defect was calculated, though in a crystal with a gap a charged one may cost less.", "The remaining notes are on the crystal's structure and ground state.", "The gap in r²SCAN is typically 20 to 30% too narrow, by our tests."], "values": {"formation_energy_with_its_atom_put_in_its_element_eV": 4.81, "the_same_with_no_atom_moved_eV": 5.21, "element_as": "black P (space group Cmce; measured enthalpies usually start from red P or else from white P, which lies higher)", "change_of_net_moment_muB": 1.0}, "structure": {"cell": {"a": 3.847, "c": 18.768}, "sites": [["Zn", "3a", 0, 0, 0], ["Al", "3a", 0, 0, 0.4977], ["P", "3a", 0, 0, 0.1243], ["S", "3a", 0, 0, 0.6207]], "relaxed_in": "r²SCAN", "starting_structure": "a calculated one, made by putting other elements into a structure from the Materials Project or the Crystallography Open Database and relaxing it with the learned potential PET-OMat"}, "ground_state": {"method": "r²SCAN", "program": "dft", "energy_above_hull_meV_per_atom": 0, "magnetic_order": "none"}, "notes_on_the_results": {"notes": ["Relaxing moves the nearest atoms: 1 Zn by 0.16 Å inwards; 3 Al by 0.26 Å inwards on average. The distances that shorten by 0.4 Å or more, to under 3.6 Å, are 3 Al–Al from 3.85 to 3.37 Å.", "The crystal's gap in r²SCAN is 2.56 eV, and the vacancy leaves 1.0 electrons in it, about 1.4 eV above the valence band, and 4.0 empty states in it, about 2.1 eV above the valence band (from 2.0 to 2.4 eV in this cell). Further empty levels lie down to about 0.2 eV under the conduction band.", "A learned potential (PET-OMat) gave DFT its first guess. It also pushed the atoms around this vacancy to look for other minima, and the lowest that it reached in that way led DFT to a higher form. Also relaxed: the same site from a pushed guess, 0.14 eV higher (its largest move is Zn's 0.47 Å, its shortest new contact is Al–Al at 3.32 Å and its highest filled level lies about 2.0 eV above the valence band)."]}, "run_times": {"this_property": ["The learned potential PET-OMat, relaxations of a supercell with a vacancy (63 atoms, 1 defect position): 45 s on 16 vCPUs (AMD EPYC).", "r²SCAN relaxation in a fixed cell, 5 runs (4 k-points): from 16 s (63 atoms, 7 steps) to 33 s (63 atoms, spin-polarised, 5 steps) on 16 vCPUs (AMD EPYC), summing to 1.8 min.", "r²SCAN single point, 8 runs: from 6 s (4 atoms, 64 k-points) to 89 s (63 atoms, 4 k-points, spin-polarised) on 4 vCPUs (AMD EPYC), summing to 6.2 min.", "r²SCAN single point, 2 runs (63 atoms, 3×3×3 k-mesh, spin-polarised): 43 to 51 s each on 16 vCPUs (AMD EPYC).", "Together these used 90 vCPU-minutes.", "Its runs, timed or not, include those on the perfect crystal, but not any shared ones behind its element's energy."]}}